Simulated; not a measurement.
{"formula": "Sr6NiGa", "space_group": "Amm2", "property": "magnetic ground state among collinear orders", "method": {"name": "r²SCAN", "program": "dft", "known_error": "On metals of V to Ni other than oxides and halides in our tests, it told rightly whether a magnet has a net moment or is an antiferromagnet in 82 of 96, made strong magnets' net moments 14% too large on average, and gave moments to 13 of 22 that have no magnetic order. Its competing phases and elements may have used any of our builds. Put on one zero, their energies agreed within 0.13 meV per atom in nine of ten, but about one magnetic run in fifty ended in another state."}, "notes": ["The moments are spins alone, and a site's is that within a sphere whose radius is about 0.4 of its atom's shortest bond.", "A label such as Sr1 counts that element's sites, in the structure's order.", "Plain r²SCAN's moments in the antiferromagnetic metals that we tested were about right where the measured ones are large, but 1 to 2 μB too high where those are about 2 μB or less. Plain r²SCAN also gives moments, small or large, to many metals that have no magnetic order."], "caution": "Some of these results are doubtful; see the notes after them.", "values": {"magnetic_order": "antiferromagnetic", "kind_of_order_is_decided_in_this_method": true, "net_moment_μB_per_formula_unit": 0.0, "site_moments_μB": {"Sr1": [0.04, -0.04], "Sr2": [0.04, -0.04], "Ni": [0.15, -0.15]}}, "structure": {"cell": {"a": 4.201, "b": 12.111, "c": 13.516}, "sites": [["Sr", "2a", 0, 0, 0], ["Sr", "2b", 0.5, 0, 0.2684], ["Sr", "4d", 0, 0.2121, 0.7993], ["Sr", "4e", 0.5, 0.159, 0.5575], ["Ni", "2a", 0, 0, 0.6908], ["Ga", "2b", 0.5, 0, 0.7716]], "relaxed_in": "r²SCAN", "starting_structure": "a calculated one from the Alexandria database"}, "ground_state": {"method": "r²SCAN", "program": "dft", "energy_above_hull_meV_per_atom": 84}, "notes_on_the_results": {"notes": ["By their coarse meshes of k-points, the list's energies can be several meV off.", "Spins are parallel out to 8.40 Å, and opposed in half of the Ni–Ni pairs at 9.07 Å and in half at 10.00 Å. The spins form alternating (011) layers, 9.0 Å apart.", "This is the lowest state found from seven collinear starts. The list's distances and energies, per Ni, are from rougher runs with fewer k-points, on the structure relaxed from parallel spins. With the two compared states relaxed and with the full k-points, this state lies 37 meV per Ni below parallel spins. The list leaves out further states, from −27 up.", "In its magnetic order, a distortion shifts atoms by up to 0.02 Å, which is averaged out in the structure that is given."]}}